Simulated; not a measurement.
{"formula": "Cu2SiS3", "space_group": "Cc", "property": "band gap", "method": {"name": "HSE06, without phonons or spin–orbit coupling, but for the values that name the coupling", "program": "dft", "known_error": "In our tests on 80 compounds of Cu or Ag, HSE06 missed the measured gap by 0.35 eV on average, and was usually too narrow."}, "notes": ["The remaining notes are on the crystal's structure and ground state.", "A crystal with this formula and space group has been made, but this one began from another, predicted structure, and needn't have the same arrangement of atoms."], "caution": "The crystal's structure or ground state is in some doubt; see the notes after the results.", "structure": {"cell": {"a": 6.308, "b": 11.103, "c": 6.289, "beta": 71.7}, "sites": [["Cu", "4a", -0.0003, 0.0874, -0.0027], ["Cu", "4a", 0, 0.2549, 0.5], ["Si", "4a", 0.0215, 0.4152, 0.9771], ["S", "4a", 0.3716, 0.4158, 0.8803], ["S", "4a", 0.3868, 0.0757, 0.8526], ["S", "4a", 0.3821, 0.2387, 0.3797]], "relaxed_in": "r²SCAN", "starting_structure": "a calculated one from the Open Quantum Materials Database"}, "values": {"band_gap_eV": 2.46, "gap_type": "direct", "valence_top_at": "Γ", "conduction_bottom_at": "Γ", "least_direct_gap_eV": 2.46, "band_gap_with_spin_orbit_eV": 2.46}, "measured": ["Measured: band gap 2.56 eV (powder)."], "ground_state": {"method": "r²SCAN", "program": "dft", "energy_above_hull_meV_per_atom": 6, "band_gap_eV": 1.61, "magnetic_order": "none"}, "notes_on_the_results": {"notes": ["Spin–orbit coupling doesn't change the gap in r²SCAN on this structure, and so is taken not to change HSE06's.", "The remaining notes are on the crystal's structure and ground state.", "The crystal's relaxation moved far from the starting structure."]}, "run_times": {"this_property": ["HSE06 single point with band energies (12 atoms, 45 k-points, bands at 6 k-points): 36 s on 16 vCPUs (AMD EPYC).", "r²SCAN+SOC single point with band energies (12 atoms, 45 k-points, with a search for the band edges over many further k-points): 30 s on 16 vCPUs (AMD EPYC).", "Together these used 18 vCPU-minutes.", "Of these, the runs added for a study of the band edges with spin–orbit coupling (methods run: r²SCAN+SOC) used 8.0 vCPU-minutes.", "A calculation may also rest on runs that weren't added for it."]}}